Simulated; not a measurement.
{"step": "CH3OH* → CH3O* + H*", "face": "Rh(100)", "about": "Part of a network of reactions for the thermal atomic layer deposition of Rh on itself. The slab was cut from the crystal at rev-vdW-DF2's lattice (a = 3.811 Å), and is 7.6 Å thick, with its lowest 60% of atoms held. In rev-vdW-DF2 its surface energy is 14% above that of the lowest face that was tried, (111). In rev-vdW-DF2's tests of this slab with Cl, CO and an adatom, a finer k-mesh than the energies' moved an energy of adsorption by up to 0.01 eV (0.6%), a wider cell (where the site was the same) by 0.007 eV (0.4%), and more held layers by 0.02 eV (1.1%), where the percentages are of those energies' mean size.", "method": "Plane-wave PAW DFT in our DFT code. rev-vdW-DF2 made the structures and vibrations, from starts that learned potentials proposed, and r²SCAN+rVV10, optB88-vdW and RPBE are single points on those structures. optB88-vdW is close kin to rev-vdW-DF2, so their agreement shows little, and RPBE has no dispersion, so it binds large fragments too weakly. A star marks what is adsorbed. Each fragment is alone in its cell on a clean face, where a film that grows is crowded and rough. Energies are electronic, with no zero-point energy unless they say so. The slab is Rh80, with its lowest 48 atoms held, in a cell of 1.16 nm² by 25 Å, with a dipole correction. Its k-mesh is 2×2 shifted for structures and 3×3 for energies, which are extrapolated from a Gaussian smearing of 0.2 eV. Each energy had a search for lower electronic states. rev-vdW-DF2's also tested for a magnet, and the other methods have spin only where it found one. Wavenumbers are with the slab held still, so by the reduced mass the stretch of a bond to one of its atoms is too low, by up to about half where that atom is much the lighter. Reactants and products are each at their lowest found, and apart, from runs that aren't among those timed here. Free molecules and solids were relaxed in rev-vdW-DF2 too, in cells and meshes of their own, and each method has one cutoff for them and the slab. Atoms count as bonded within 1.22 times the sum of their covalent radii plus 0.1 Å, and hollows of different stacking aren't told apart.", "search": "The learned potential PET-MAD began 18 scans and 40 guesses with the bonds half made, and refined the lowest, which it also tried at 24 other places. Another learned potential climbed from 32 copies of the lowest tops. DFT tried 3 of the lowest paths, and a lower one may exist. Moves between sites and conformers are taken to be faster than the step. One calculator jumped between all these structures, which is the likely cause of any warning on its trajectory's energy.", "known_errors": ["Against 15 barriers of small molecules on Ru, Rh, Ir and NiAl, derived from measurements (three are those of functionals that match molecular beams, one of them RPBE), the mean absolute error was 0.41 eV (46% of the mean size) in rev-vdW-DF2, 0.50 (55%) in r²SCAN+rVV10, 0.35 (39%) in optB88-vdW and 0.16 (18%) in RPBE. On average rev-vdW-DF2 put the 7 from the gas 0.56 eV (77%) too low, the 5 splittings on the surface 0.29 eV (31%) too low and the 3 recombinations 0.28 eV (22%) too high. In rev-vdW-DF2, 29 differences between them of over 0.2 eV (0.87 on average) were 58% off, and 86% had the right sign. So rev-vdW-DF2 missed our pass mark (0.2 eV and 25%, with differences under 50% off and 85% right in sign). RPBE met it. Trends between faces are barely tested. No measured case had a halogen, a precursor or a large ligand, or was on Mo or a silicide.", "A random 162 steps were searched again on PET-MAD alone, about three times as hard and from another seed. In rev-vdW-DF2 its top was over 0.1 eV lower (about 14% of a typical barrier) in 24, and that much higher in 11. Only 10 of the lower ones were converged saddles that lead to the products, and those were at most 0.5 eV lower.", "As a test of the program alone, VASP made r²SCAN+rVV10 single points on the same structures for 1099 steps of smaller fragments without spin. Its barriers differed from our DFT code's by a mean 0.004 eV (0.6% of their mean size), and by at most 0.03."], "outcome": "The top is a saddle that was converged on DFT's forces, with a negative curvature along its mode. DFT relaxations from its two sides gave the structures before and after it. Those could stop at 0.05 eV/Å, so either may be a shelf and no true minimum.", "top_above_the_reactants_eV": {"rev-vdW-DF2": 0.46, "r²SCAN+rVV10": 0.46, "optB88-vdW": 0.52, "RPBE": 0.68, "range": "0.22 eV, 42% of their mean size (0.06 eV without RPBE)"}, "top_above_the_free_molecule_eV": {"rev-vdW-DF2": -0.2, "r²SCAN+rVV10": -0.36, "optB88-vdW": -0.19, "RPBE": 0.6, "range": "0.96 eV, 284% of their mean size (0.17 eV without RPBE)", "signs": "differ, but only by RPBE's"}, "reaction_energy_eV": {"rev-vdW-DF2": -0.36, "r²SCAN+rVV10": -0.49, "optB88-vdW": -0.35, "RPBE": -0.13, "range": "0.36 eV, 108% of their mean size (0.14 eV without RPBE)", "signs": "agree"}, "rates": {"about": "By transition-state theory, at kT/h over the highest in free energy of the top and the two sides, with no tunnelling, diffusion or count of equivalent paths. Where two fragments meet, a constant is per site, and is to be multiplied by both coverages. The adsorbate's atoms vibrate harmonically on a rigid slab, with imaginary modes and those under 50 cm⁻¹ raised to that, which understates the entropy of what is loosely bound.", "°C": [200, 300, 400], "forward": {"rev-vdW-DF2_zero_point_change_to_the_top_eV": -0.22, "rev-vdW-DF2_prefactor_over_the_top_at_300_°C_per_s": "1.2e+12", "log10_rate_constant_per_s": {"rev-vdW-DF2": [9.4, 9.9, 10.3], "r²SCAN+rVV10": [9.4, 9.9, 10.3], "optB88-vdW": [8.8, 9.5, 9.9], "RPBE": [7.1, 8.0, 8.6], "range": [2.3, 1.9, 1.7], "range_without_RPBE": [0.6, 0.4, 0.4]}}, "backward": {"rev-vdW-DF2_zero_point_change_to_the_top_eV": -0.06, "rev-vdW-DF2_prefactor_over_the_top_at_300_°C_per_s": "1.1e+13", "log10_rate_constant_per_s": {"rev-vdW-DF2": [4.8, 6.3, 7.4], "r²SCAN+rVV10": [3.4, 5.2, 6.4], "optB88-vdW": [4.4, 5.9, 7.1], "RPBE": [5.0, 6.4, 7.5], "range": [1.6, 1.2, 1.1], "range_without_RPBE": [1.4, 1.1, 1.0]}}, "from_the_gas": {"about": "Of an ideal gas that is trapped at every collision, and then either leaves or takes this step, on 15 sites a nm².", "collisions_per_site_and_s_at_10_Pa": [14000.0, 13000.0, 12000.0], "log10_chance_per_collision": {"rev-vdW-DF2": [-0.3, -0.6, -0.8], "r²SCAN+rVV10": [0.0, 0.0, -0.1], "optB88-vdW": [-0.3, -0.6, -0.9], "RPBE": [-8.5, -7.5, -6.8], "range": [8.5, 7.5, 6.7], "range_without_RPBE": [0.3, 0.6, 0.8]}}}, "in_rev-vdW-DF2": {"apart": {"CH3OH*": "O to 1 Rh", "CH3O*": "O to 2 Rh", "H*": "H to 2 Rh"}, "along_the_path": {"before": {"eV_against_the_top_on_the_structures_mesh": -0.41, "parting_O5–H6_Å": 0.98, "bonded": "O to 2 Rh"}, "top": {"eV_against_the_top_on_the_structures_mesh": 0.0, "parting_O5–H6_Å": 1.33, "bonded": "O to 2 Rh; H to 2 Rh"}, "after": {"eV_against_the_top_on_the_structures_mesh": -0.82, "parting_O5–H6_Å": 2.87, "bonded": "O to 2 Rh; H to 2 Rh"}}, "at_the_top": {"bonds_to_the_slab_Å": {"O5–Rh(s)": [2.17, 2.17], "H6–Rh(s)": [1.98, 1.98]}, "own_bonds_Å": {"C1–H2": 1.1, "C1–H3": 1.1, "C1–H4": 1.1, "C1–O5": 1.44}, "bader_charge_e": -0.21, "bader_charges_e": {"C1": 0.45, "H2": 0.03, "H3": 0.04, "H4": 0.03, "O5": -0.97, "H6": 0.21}, "work_function_eV": {"clean": 5.37, "with_it": 4.85}, "d_band_centre_of_the_bonded_atoms_when_clean_eV": -1.69, "largest_move_of_a_slab_atom_Å": 0.09, "wavenumbers_cm-1": "1223i 88 104 133 241 279 296 368 946 975 1123 1135 1396 1427 1429 2933 3018 3021", "structure_Å": "C1 0.00 0.00 2.99; H2 -0.90 -0.42 3.46; H3 -0.01 1.10 3.07; H4 0.91 -0.41 3.45; O5 0.00 -0.34 1.59; H6 0.00 -1.61 1.17; Rh(s) -1.41 0.26 0.05; Rh(s) 1.41 0.26 0.05; Rh(s) -1.34 -2.50 0.01; Rh(s) 1.34 -2.50 0.01"}}, "notes": ["No barrier was sought between the gas and its adsorbed state."], "run_times": ["a search for a fragment's poses with the learned potential PET-MAD (86 atoms): 307 s on 16 vCPUs (Intel Xeon).", "a search for a step's saddles with the learned potential PET-MAD (86 atoms): 742 s on 16 vCPUs (AMD EPYC).", "rev-vdW-DF2 search for a saddle and its ends in our DFT code, with the learned potential PET-MAD choosing the steps (86 atoms): 2,396 s on 16 vCPUs (Intel Xeon).", "rev-vdW-DF2 relaxation of a slab in our DFT code (80 atoms): 67 s on 16 vCPUs (Intel Xeon).", "rev-vdW-DF2 single point on a slab in our DFT code, with a search for lower electronic states, 3 runs (80 to 86 atoms): 36 to 509 s each on 16 vCPUs (AMD EPYC).", "r²SCAN+rVV10 single point on a slab in our DFT code, with a search for lower electronic states, 2 runs (80 to 86 atoms): 157 to 193 s each on 16 vCPUs (AMD EPYC).", "optB88-vdW single point on a slab in our DFT code, with a search for lower electronic states, 2 runs (80 to 86 atoms): 78 to 129 s each on 16 vCPUs (Intel Xeon).", "RPBE single point on a slab in our DFT code, with a search for lower electronic states, 2 runs (80 to 86 atoms): 65 to 153 s each on 16 vCPUs (AMD EPYC, Intel Xeon).", "searches for saddles and their ends with a learned potential, and not DFT (86 atoms): 16 s on one shared H100.", "rev-vdW-DF2 force constants of an adsorbate by finite differences in our DFT code (86 atoms): 748 s on 16 vCPUs (AMD EPYC)."]}